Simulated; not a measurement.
{"formula": "La4ON3", "space_group": "Pm-3m", "property": "Bader charges", "method": {"name": "r²SCAN, with Bader's analysis of the density", "program": "our DFT code", "known_error": "In our tests on over 100 crystals, our DFT code's and VASP's mean charges of an element differed by 0.01 e in the median, and by about 0.3 e at most, in perchlorates, where our DFT code's match a calculation with all the electrons."}, "notes": ["A Bader charge is not an oxidation state: in a salt it's usually smaller, and in an alloy it also counts how the atoms share the space.", "Our own script averages the atoms' charges, and gives any maximum of the density on a bond between two like atoms of a non-metal or metalloid to those atoms.", "Electrons between the atoms, as in an electride, count as an atom's unless the density has a maximum there."], "structure": {"cell": {"a": 5.26}, "sites": [["La", "1a", 0, 0, 0], ["La", "3c", 0, 0.5, 0.5], ["O", "1b", 0.5, 0.5, 0.5], ["N", "3d", 0.5, 0, 0]], "relaxed_in": "r²SCAN", "starting_structure": "a calculated one from the Open Quantum Materials Database"}, "values": {"mean_charges_e": {"La": 1.74, "O": -1.46, "N": -1.84}, "mean_basin_volumes_Å3": {"La": 20.2, "O": 14.4, "N": 16.8}}, "ground_state": {"method": "r²SCAN", "program": "our DFT code", "energy_above_hull_meV_per_atom": 13, "magnetic_order": "none"}, "notes_on_the_results": {"notes": ["The remaining notes are on the crystal's structure and ground state.", "The crystal lies 13 meV per atom above another structure of this formula, one from Alexandria in space group Cmmm."]}, "run_times": {"this_property": ["Our DFT code, r²SCAN single point with Bader charges (8 atoms, 686 k-points): 9 s on 4 vCPUs (AMD EPYC)."]}}